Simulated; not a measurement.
{"formula": "ZrTi3Pd12", "space_group": "P4/mmm", "property": "Bader charges", "method": {"name": "r²SCAN, with Bader's analysis of the density", "program": "our DFT code", "known_error": "In our tests on over 100 crystals, our DFT code's and VASP's mean charges of an element differed by 0.01 e in the median, and by about 0.3 e at most, in perchlorates, where our DFT code's match a calculation with all the electrons."}, "notes": ["Sites are numbered by element in the order of the structure's list, and are given only where an element's atoms differ by 0.05 e or more.", "A Bader charge is not an oxidation state: in a salt it's usually smaller, and in an alloy it also counts how the atoms share the space.", "Our own script averages the atoms' charges, and gives any maximum of the density on a bond between two like atoms of a non-metal or metalloid to those atoms.", "Electrons between the atoms, as in an electride, count as an atom's unless the density has a maximum there."], "values": {"mean_charges_e": {"Zr": 1.81, "Ti": 1.58, "Pd": -0.54}, "charges_of_unlike_sites_e": {"Pd1": -0.62, "Pd2": -0.52, "Pd3": -0.52, "Pd4": -0.56, "Pd5": -0.54}, "mean_basin_volumes_Å3": {"Zr": 12.3, "Ti": 9.7, "Pd": 16.6}}, "structure": {"cell": {"a": 3.924, "c": 15.645}, "sites": [["Zr", "1a", 0, 0, 0], ["Ti", "1b", 0, 0, 0.5], ["Ti", "2g", 0, 0, 0.254], ["Pd", "1c", 0.5, 0.5, 0], ["Pd", "1d", 0.5, 0.5, 0.5], ["Pd", "2h", 0.5, 0.5, 0.2533], ["Pd", "4i", 0, 0.5, 0.1301], ["Pd", "4i", 0, 0.5, 0.3765]], "relaxed_in": "r²SCAN", "starting_structure": "a calculated one from the Alexandria database"}, "ground_state": {"method": "r²SCAN", "program": "our DFT code", "energy_above_hull_meV_per_atom": 14, "magnetic_order": "none"}, "run_times": {"this_property": ["Our DFT code, r²SCAN single point with Bader charges (16 atoms, 864 k-points): 38 s on 16 vCPUs (Intel Xeon)."]}}